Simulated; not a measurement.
{"formula": "Ba6SbSe4", "space_group": "Cmcm", "property": "band gap", "method": {"name": "HSE06, without phonons or spin–orbit coupling", "program": "dft", "known_error": "We have no test on such magnets, and in our tests on 44 magnetic insulators of 3d metals HSE06 missed the measured gap by 0.7 eV on average."}, "notes": ["The least direct gap is taken within one spin.", "HSE06 with spin–orbit coupling isn't set up here for magnets.", "Spin–orbit coupling, which is left out, may change this gap.", "Coordinates of k are in the reciprocal axes of the conventional cell.", "The remaining notes are on the crystal's structure and ground state.", "r²SCAN+rVV10 can give a metal moments that are too large, or that the real one lacks, and can choose the wrong order."], "caution": "The crystal's structure or ground state is in some doubt; see the notes after the results.", "values": {"band_gap_eV": 0.09, "gap_type": "between opposite spins", "valence_top_at": "zone-boundary point k = (0, 1, 0)", "conduction_bottom_at": "zone-boundary point k = (0, 1, 0)", "least_direct_gap_eV": 0.15, "least_direct_gap_at": "zone-boundary point k = (0, 1, 0)", "band_gap_with_spin_orbit_eV": null}, "structure": {"cell": {"a": 4.748, "b": 15.308, "c": 23.603}, "sites": [["Ba", "4a", 0, 0, 0], ["Ba", "4c", 0, 0.1732, 0.25], ["Ba", "8f", 0, 0.2727, 0.5858], ["Ba", "8f", 0, 0.4543, 0.1654], ["Sb", "4c", 0, 0.8403, 0.25], ["Se", "8f", 0, 0.0921, 0.1233], ["Se", "8f", 0, 0.3619, 0.0415]], "relaxed_in": "r²SCAN+rVV10", "starting_structure": "a calculated one from the Alexandria database"}, "ground_state": {"method": "r²SCAN+rVV10", "program": "dft", "energy_above_hull_meV_per_atom": 34, "band_gap_eV": 0.0, "band_gap_with_spin_orbit_eV": 0.0, "magnetic_order": "ferromagnetic", "kind_of_order_is_decided_in_this_method": false}, "notes_on_the_results": {"notes": ["The valence top is in the majority spin, and the conduction bottom in the other.", "The remaining notes are on the crystal's structure and ground state.", "The magnetic order is undecided, since a rougher run with opposed spins, which are slight within the atomic spheres, ended near or below parallel spins and wasn't followed up.", "The ground state's bands, in r²SCAN+rVV10, touch or overlap only slightly, and that functional can close a real gap."]}, "run_times": {"this_property": ["HSE06 single point with band energies, 3 runs (22 atoms, 15 k-points, spin-polarised): from 70 s (bands at 9 k-points) to 78 s (bands at 5 k-points) on 32 vCPUs (AMD EPYC), summing to 3.7 min."]}}